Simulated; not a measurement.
{"formula": "NaTa3O8", "space_group": "Ibam", "property": "electric field gradients and quadrupole couplings", "method": {"name": "r²SCAN", "program": "dft", "known_error": "In our tests on 74 crystals, 83 quadrupole couplings of various elements lay typically 10% from the measured ones, and within 25% four times in five, though small ones can be far off."}, "notes": ["The gradients are for atoms at rest. Vzz is the tensor's principal value of largest size. A coupling is the size of eQVzz/h, for the isotope's tabulated quadrupole moment Q (Stone, IAEA, INDC(NDS)-0833, 2021). A site's number counts its element's sites in the structure's order.", "Spin–orbit coupling is left out, which can move the gradients at and beside Ta. In our tests it moved some heavy elements' by next to nothing, and Bi's in Bi₂Se₃ by over half.", "The remaining notes are on the crystal's structure and ground state.", "A real form can lie above another if it is made at high pressure or temperature. DFT can also misrank two forms, as r²SCAN puts rutile above anatase, and hcp Co above bcc.", "In a wide-gap oxide of Ti, V, Nb, Ta, Mo or W, the gap in r²SCAN is typically 0 to 15% below the measured edge of absorption, by our tests."], "caution": "Some of these results are doubtful; see the notes after them.", "values": {"sites": {"Na": {"Vzz_1e21_V_per_m2": 0.61, "asymmetry": 0.99, "isotope": "23Na", "quadrupole_coupling_size_MHz": 1.54, "highest_NQR_line_MHz": 0.888}, "Ta1": {"Vzz_1e21_V_per_m2": -13.0, "asymmetry": 0.4, "isotope": "181Ta", "quadrupole_coupling_size_MHz": 996, "highest_NQR_line_MHz": 210}, "Ta2": {"Vzz_1e21_V_per_m2": 36.2, "asymmetry": 0.3, "isotope": "181Ta", "quadrupole_coupling_size_MHz": 2773, "highest_NQR_line_MHz": 589}, "O1": {"Vzz_1e21_V_per_m2": 1.14, "asymmetry": 0.82, "isotope": "17O", "quadrupole_coupling_size_MHz": 0.705, "highest_NQR_line_MHz": 0.192}, "O2": {"Vzz_1e21_V_per_m2": -2.64, "asymmetry": 0.21, "isotope": "17O", "quadrupole_coupling_size_MHz": 1.63, "highest_NQR_line_MHz": 0.486}, "O3": {"Vzz_1e21_V_per_m2": 3.07, "asymmetry": 0.29, "isotope": "17O", "quadrupole_coupling_size_MHz": 1.9, "highest_NQR_line_MHz": 0.561}}}, "structure": {"cell": {"a": 7.244, "b": 10.411, "c": 7.024}, "sites": [["Na", "4a", 0, 0, 0.25], ["Ta", "4b", 0.5, 0, 0.25], ["Ta", "8j", 0.2395, 0.2628, 0], ["O", "8j", 0.0112, 0.8272, 0], ["O", "8j", 0.115, 0.4298, 0], ["O", "16k", 0.1947, 0.358, 0.2968]], "relaxed_in": "r²SCAN", "starting_structure": "a measured one from the Crystallography Open Database"}, "ground_state": {"method": "r²SCAN", "program": "dft", "energy_above_hull_meV_per_atom": 8, "magnetic_order": "none"}, "notes_on_the_results": {"notes": ["Where the asymmetry is near 1, Vzz's sign and axis say little.", "The remaining notes are on the crystal's structure and ground state.", "The crystal lies 8 meV per atom above another structure of this formula, one built by analogy with a form of LiTa₃O₈, in space group C2/c."]}, "run_times": {"this_property": ["r²SCAN single point with electric field gradients (24 atoms, 144 k-points): 18 s on 4 vCPUs (AMD EPYC)."]}}